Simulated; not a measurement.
{"formula": "Mg4TeSe3", "space_group": "R3m", "property": "quasiparticle band gap", "method": {"name": "G₀W₀ from r²SCAN, without phonons or spin–orbit coupling, but for the values that name the coupling", "program": "dft", "known_error": "In our tests on 16 semiconductors with heavy atoms, none an oxide, G₀W₀ from r²SCAN missed the measured band gap by 0.2 eV on average without spin–orbit coupling, and by 0.13 with it."}, "notes": ["For the gap with spin–orbit coupling, each band edge is moved as the coupling moves it in r²SCAN.", "Excitons absorb light below this gap: by some tens of meV in a covalent semiconductor, by up to several tenths of an eV in an oxide, and by 1 to 4 eV where molecular ions or separate groups, such as NO₂⁻ or VO₄³⁻, hold them.", "The DFT code gives the quasiparticle levels, and our own scripts extrapolate them in plane waves and k-points and interpolate them onto a denser mesh of k-points."], "structure": {"cell": {"a": 4.278, "c": 42.023}, "sites": [["Mg", "3a", 0, 0, 0], ["Mg", "3a", 0, 0, 0.2403], ["Mg", "3a", 0, 0, 0.4936], ["Mg", "3a", 0, 0, 0.7467], ["Te", "3a", 0, 0, 0.3065], ["Se", "3a", 0, 0, 0.0611], ["Se", "3a", 0, 0, 0.5547], ["Se", "3a", 0, 0, 0.8078]], "relaxed_in": "r²SCAN+rVV10", "starting_structure": "a calculated one, made by putting other elements into a structure from the Materials Project or the Crystallography Open Database and relaxing it with the learned potential PET-OMat"}, "values": {"band_gap_eV": 3.38, "gap_type": "direct", "valence_top_at": "Γ", "conduction_bottom_at": "Γ", "least_direct_gap_eV": 3.38, "numerical_error_eV": 0.06, "quasiparticle_weight_at_valence_top": 0.79, "quasiparticle_weight_at_conduction_bottom": 0.82, "gap_between_the_same_states_in_r²SCAN_eV": 2.23, "gap_between_the_same_states_with_bare_exchange_eV": 7.8, "band_gap_with_spin_orbit_eV": 3.12, "least_direct_gap_with_spin_orbit_eV": 3.12}, "ground_state": {"method": "r²SCAN+rVV10", "program": "dft", "energy_above_hull_meV_per_atom": 37, "band_gap_eV": 2.17, "band_gap_with_spin_orbit_eV": 1.9, "magnetic_order": "none"}, "notes_on_the_results": {"notes": ["G₀W₀ starts from r²SCAN without rVV10, whose gap on this structure is 2.23 eV.", "On 25 k-points, with the screening and the empty bands cut off at 100 eV, G₀W₀'s gap is an unconverged 3.24 eV. Extrapolating the mesh, from 16 and 25 points, changes that by +0.03 eV. Extrapolating the basis, by runs with harder PAW files and cutoffs of up to 260 eV on a coarser mesh, and by a remainder that is fitted to higher cutoffs in small cells, changes it by +0.11 eV. An edge lies between the mesh's points, where the correction is interpolated. The numerical error is about ±0.06 eV, mostly from the basis."]}, "run_times": {"this_property": ["G₀W₀@r²SCAN quasiparticle energies with their ground state, 5 runs (8 atoms): from 9 s (4 k-points, 556 bands, 100 eV screening cutoff) to 34 s (25 k-points, 556 bands, 100 eV screening cutoff) on 4 vCPUs (Intel Xeon), summing to 1.7 min.", "G₀W₀@r²SCAN quasiparticle energies with their ground state (8 atoms, 4 k-points, 2,166 bands, 260 eV screening cutoff): 23 s on 16 vCPUs (Intel Xeon).", "r²SCAN+rVV10 single point with band energies (8 atoms, 49 k-points, bands at 4 k-points): 5 s on 4 vCPUs (AMD EPYC 9R45).", "r²SCAN single point, 2 runs (8 atoms): 5 s (49 k-points) and 6 s (196 k-points) on 4 vCPUs (AMD EPYC 9R45).", "r²SCAN single point with band energies, 2 runs (8 atoms, 49 k-points): 6 s (bands at 8 k-points) and 15 s (bands at 41 k-points) on 4 vCPUs.", "r²SCAN+SOC single point with band energies (8 atoms, 49 k-points, with a search for the band edges over many further k-points): 32 s on 4 vCPUs (Intel Xeon 6975P-C).", "Together these used 18 vCPU-minutes."]}}